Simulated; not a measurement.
{"property": "capture of carriers at a defect's level", "host": "β-Si₃N₄", "formula": "Si3N4", "space_group": "P6_3/m", "defect": "C on a site of Si next to Mg on a site of Si", "symbol": "C_Si–Mg_Si", "level": "(0/-1)", "series": ["Capture at the levels of C_Si–Mg_Si in β-Si₃N₄", "Capture at the (0/-1) level of C_Si in β-Si₃N₄, alone and with a neighbouring defect", "Capture at the (0/-1) level of Mg_Si in β-Si₃N₄, alone and with a neighbouring defect"], "method": "Every value is calculated by DFT, and not measured, in our plane-wave PAW DFT code. Each is under its method's name: the screened hybrid HSE06; DD-r²SCAN, which is r²SCAN with a share of 1/ε∞ = 0.248 of unscreened exact exchange; the middle-range hybrid HISS; or plain r²SCAN, whose gap is too narrow. The cell has 168 sites, on r²SCAN's lattice, with one mean-value k-point and smooth cutoffs centred on 480 eV (HSE06 and HISS) and 510 eV (DD-r²SCAN and r²SCAN). Each charge's start came from a search of many sites, shapes and spins in r²SCAN and HSE06, on an earlier build. HSE06 relaxed those starts. To find two states that a downhill path joins, one charge's structure is then given the other charge and relaxed. Each method relaxed both states at those spins, and followed each along the line through the minima, with closed shells kept unpolarised. Lower electronic states were searched for at both minima's structures, and not at the other points. The points take a looser SCF tolerance than the default, which moved a test's energy by under 0.2 meV. Where the carrier leaves its orbital on the defect, the difference of the two curves is extended as a straight line. Levels have Kumagai and Oba's correction (Phys. Rev. B 89, 195205), and count from that method's own band edges. The ions beyond the cell are added, as a second vibration that a point charge displaces, to the relaxation energies, Huang–Rhys factors, light, barriers and cross-sections. Cross-sections follow Alkauskas, Yan and Van de Walle (Phys. Rev. B 90, 075202), on each method's anharmonic curves. All take HSE06's electron–phonon coupling with the bands within 26 meV of the edge, uncorrected for the cell's charge, and a point charge's Sommerfeld factor at HSE06's harmonic mean mass. That analysis is by our own code. There is no spin–orbit coupling, dispersion term, vibrational entropy or narrowing of the gap by vibrations.", "lab_check": {"result": "This kind missed most of the marks that were set before it was compared with measurements. Only its levels passed. The figures are HSE06's, mostly for Si, Ge and GaN, and no gate oxide or silicon nitride was checked.", "levels": "Passed in HSE06 and DD-r²SCAN, and missed in the other two. 55 of 57 were found, and missed by 0.13 eV on average (10% of the gap), and by up to 0.67. DD-r²SCAN's missed by 0.13, HISS's by 0.18 and r²SCAN's by 0.28. Differences within a host missed by 0.14 eV, which is 90% of their mean size, though those over 0.2 eV had the right sign in 93% of pairs. The only three in oxides (Ga₂O₃ and ZnO) were all about 0.4 eV too shallow (34 to 71% of their depth). HSE06's gaps of GaN and AlN are 8% too narrow, and the other hybrids' 5 to 16% too wide. Oxides' gaps may be further off.", "relaxation_energies": "Missed. 20 were too large by 0.17 eV on average (53% of the measured mean), as an offset and not a factor, and the other hybrids' were larger still. In GaN about 0.07 eV of that comes from how the measured ones are defined. Changes within a host were good to 28%, and those over 0.1 eV had the right sign in 96% of pairs. Ten phonon energies were 37% too low, largely as they leave out the ions beyond the cell.", "light": "Missed. All 16 energies were too low, by 0.45 eV on average (17%; DD-r²SCAN's missed by 12% and HISS's by 11%) and by up to 1.3 in ZnO, though changes over 0.2 eV within a host all had the right sign. Ten widths in GaN were within 11% on average, but their order was unreliable.", "cross_sections": "Missed badly. 30 of 44 got a value. The 16 that release under three times their relaxation energy were off by a median factor of 10, and by up to 10⁵. The other 14 were off by a median factor of about 6,000, and by up to 10¹⁰ or more, nearly all too low, as were all 7 at attractive centres.", "barriers": "Missed. The cross-sections' own had a value for only 11, which missed by 0.02 eV on average, or as much as their size. Of the 16 classical barriers on the curves, 8 were under 0.1 eV, and the rest were 0.12 to 2.3 eV. So a high barrier or a small cross-section here doesn't show that the real capture is slow."}, "known_error": "A random sample, of 69 levels of 25 defects, was repeated in HSE06 in a cell about twice as large, at one k-point. In gaps over 2 eV the levels moved by 0.3% of the gap on average, the relaxation energies by 1.5% of their mean and the barriers by 5% of theirs. In narrower gaps those were 1.3%, 7% and 27%, the last mostly in a few cases. Cross-sections typically moved under twofold, but at worst by over 10⁵ (in Ge). By the later, fuller set of those repeats, about one in nine distances between the minima, and one in seven Huang–Rhys factors, moved by 10% or more. Searching 26 crossings in all coordinates changed their barriers by about 20% of their mean, and lowered 5 by over 0.1 eV. In a small cell, VASP's HSE06 repeated 172 sums of the two relaxation energies to 0.3% of their mean in the wider gaps, and to 0.5% in the narrower. In one more it ended in another electronic state, and was 55% higher. A barrier that rests on an extended curve is rough. Searching 61 defects again, with three times the random moves, found a lower state at 7 of their 183 stable charges (4%).", "definitions": "Q is the mass-weighted distance along the straight line from the higher charge's minimum (x = 0) to the lower's (x = 1). A charge's relaxation energy is its energy at the other's structure above its own minimum. Its phonon energy is from the cell's curvature along Q about that minimum, and its Huang–Rhys factor counts the phonons in its relaxation. A barrier on the curves is the least classical energy at which the two states meet, with the carrier at its band's edge. Tunnelling or a crossing off the line can make a real activation energy far lower, and a repulsive centre's field adds to it. Marcus's is (released − λ)²/4λ, for the mean relaxation energy λ, where the two are within twofold. A capture is inverted if it releases more than the final charge's relaxation energy. Light's energies are vertical ones, between the level and that band's edge. They're given where they lie in the gap and both charges keep the carrier on the defect, and don't show that it glows. A width is at half height, for a Gaussian. It takes one vibration along the line for all those in the cell, and so is narrower than they would give wherever soft and stiff ones both take part. A cross-section is for direct capture by many phonons alone, into one final structure, and is the coefficient over √(3kT/m), with the density-of-states mass. It leaves out capture through excited or hydrogen-like states, other vibrations, Auger capture and light, so a real one can be far larger. The carrier is taken to be in its band, though many oxides trap holes by themselves. A host's atom between the sites, with an empty site beside it, has sometimes just swung aside by about 1 Å, with its bonds whole. A small v is a vacancy.", "notes_with_values_in_HSE06_unless_they_name_another_method": ["Some of these results are doubtful; see the notes after them."], "band_gap_eV": {"HSE06": 5.77, "DD-r²SCAN": 6.95, "HISS": 6.62, "r²SCAN": 4.99}, "level_above_valence_band_eV": {"HSE06": 2.03, "DD-r²SCAN": 2.31, "HISS": 2.45, "r²SCAN": 1.12}, "distance_between_the_minima_u½Å": {"HSE06": 3.17, "DD-r²SCAN": 3.35, "HISS": 3.48, "r²SCAN": 3.15}, "longest_move_of_an_atom_Å": {"HSE06": 0.61, "DD-r²SCAN": 0.65, "HISS": 0.68, "r²SCAN": 0.59}, "part_of_each_relaxation_energy_from_ions_beyond_the_cell_eV": 0.21, "states": [{"charge": 0, "net_spin_μB": 0, "structure_in_HSE06": "One C lies 0.79 Å from a 4-fold site of Si, with 3 N at 1.31 to 1.41 Å. One Mg lies on a 4-fold site of Si, with 4 N at 1.93 to 2.08 Å. Those two atoms are 2.94 Å apart. Of the host's other atoms, these have drawn together: N–N from 2.91 to 1.55 Å.", "relaxation_is_a_rough_one_from_an_extended_curve_in": "r²SCAN", "relaxation_energy_eV": {"HSE06": 2.2, "DD-r²SCAN": 2.35, "HISS": 2.77, "r²SCAN": 1.46}, "phonon_energy_meV": {"HSE06": 96, "DD-r²SCAN": 94, "HISS": 102, "r²SCAN": 86}, "Huang_Rhys_factor": {"HSE06": 22.0, "DD-r²SCAN": 24.0, "HISS": 27.0, "r²SCAN": 16.0}}, {"charge": -1, "net_spin_μB": 1, "structure_in_HSE06": "One C lies 0.78 Å from a 4-fold site of Si, with 3 N at 1.31 to 1.41 Å. One Mg lies on a 4-fold site of Si, with 4 N at 1.94 to 2.02 Å. Those two atoms are 2.95 Å apart.", "relaxation_energy_eV": {"HSE06": 3.17, "DD-r²SCAN": 3.56, "HISS": 3.37, "r²SCAN": 3.18}, "phonon_energy_meV": {"HSE06": 38, "DD-r²SCAN": 38, "HISS": 38, "r²SCAN": 38}, "Huang_Rhys_factor": {"HSE06": 80.0, "DD-r²SCAN": 91.0, "HISS": 85.0, "r²SCAN": 79.0}}], "electron_capture": {"reaction": "C_Si–Mg_Si(0) + e⁻ → C_Si–Mg_Si(-1)", "centre": "neutral", "energy_released_eV": {"HSE06": 3.73, "DD-r²SCAN": 4.64, "HISS": 4.17, "r²SCAN": 3.87}, "barrier_rests_on_an_extended_curve_in": "HSE06, DD-r²SCAN, HISS and r²SCAN", "barrier_on_the_curves_eV": {"HSE06": 0.02, "DD-r²SCAN": "0.1 to 0.4, by where the extension begins", "HISS": 0.01, "r²SCAN": "0.0 to 0.4, by where the extension begins"}, "Marcus's_barrier_eV": {"HSE06": 0.1, "DD-r²SCAN": 0.24, "HISS": 0.1}, "emitted_light_eV": {"HSE06": 0.56, "DD-r²SCAN": 1.08, "HISS": 0.81, "r²SCAN": 0.69}, "no_cross_section": "No usable electron–phonon coupling was obtained."}, "hole_capture": {"reaction": "C_Si–Mg_Si(-1) + h⁺ → C_Si–Mg_Si(0)", "centre": "attractive", "energy_released_eV": {"HSE06": 2.03, "DD-r²SCAN": 2.31, "HISS": 2.45, "r²SCAN": 1.12}, "barrier_rests_on_an_extended_curve_in": "r²SCAN", "barrier_on_the_curves_eV": {"HSE06": 0.01, "DD-r²SCAN": 0.0, "HISS": 0.03, "r²SCAN": 0.07}, "Marcus's_barrier_eV": {"HSE06": 0.04, "DD-r²SCAN": 0.04, "HISS": 0.03}, "absorbed_light_that_frees_the_carrier_eV": {"HSE06": 5.21, "DD-r²SCAN": 5.87, "HISS": 5.82, "r²SCAN": 4.3}, "no_cross_section": "No usable electron–phonon coupling was obtained."}, "agreement_between_methods": {"the_level_lies": {"in the gap's lower half": "HSE06, DD-r²SCAN, HISS and r²SCAN"}, "the_lower_barrier_on_the_curves_is": {"neither, within 0.05 eV or both too high": "HSE06 and HISS"}, "the_electron's_capture_is": {"inverted": "HSE06, DD-r²SCAN, HISS and r²SCAN"}, "the_hole's_capture_is": {"not inverted": "HSE06, DD-r²SCAN, HISS and r²SCAN"}, "range_of_λ_among_the_hybrids_as_percent_of_its_mean": 13}, "atoms_in_HSE06": {"orbital_that_takes_the_carrier": "By Löwdin's projections at x = 0.5 and one k-point, which can make like atoms differ, it has 44% on N7 (mostly p) and 36% on N6 (mostly p), and 2% on the half of the atoms that is furthest from the defect.", "bonds_and_near_distances_that_change_most_Å_from_0_to_-1": ["N7–N6 1.548 → 2.596", "Si1–N6 1.816 → 1.676", "Si2–N6 1.818 → 1.679", "N6–Mg1 2.076 → 1.966", "Si4–N7 1.776 → 1.702", "Si3–N7 1.773 → 1.702"], "columns": "atom | place at x = 0, in Å from the defect's middle | move to x = 1, in Å | moments at x = 0 and 1, in μB | Bader charges likewise", "nearest_atoms": ["C1 | -0.35 0.15 1.42 | 0.00 -0.01 0.00 | 0.00 0.00 | 1.53 1.54", "Mg1 | 0.35 -0.15 -1.42 | 0.01 -0.01 -0.01 | 0.00 0.00 | 1.71 1.71", "N1 | -0.05 0.79 0.31 | -0.01 0.00 0.00 | 0.00 0.00 | -1.81 -1.82", "N2 | -1.07 -1.05 1.37 | -0.02 0.01 0.00 | 0.00 0.00 | -1.86 -1.87", "N3 | 0.01 0.70 2.67 | 0.00 0.00 0.00 | 0.00 0.00 | -1.88 -1.88", "N4 | -1.16 -1.34 -1.59 | -0.03 0.02 0.00 | 0.00 0.00 | -2.38 -2.38", "N5 | 0.38 0.80 -3.14 | -0.01 0.01 -0.01 | 0.00 0.00 | -2.38 -2.38", "N6 | 1.93 -1.42 -0.92 | -0.04 0.02 -0.46 | 0.00 0.21 | -1.64 -2.20", "N7 | 1.95 -1.44 0.62 | -0.12 0.09 0.59 | 0.00 0.57 | -1.56 -1.80", "Si1 | 3.43 -0.58 -1.51 | -0.07 -0.04 -0.04 | 0.00 0.02 | 3.17 3.19", "Si2 | 1.55 -3.09 -1.51 | 0.00 0.06 -0.04 | 0.00 0.02 | 3.17 3.19", "Si3 | 1.55 -3.06 1.23 | -0.01 0.03 0.06 | 0.00 0.04 | 3.18 3.19", "Si4 | 3.38 -0.59 1.23 | -0.03 -0.01 0.07 | 0.00 0.04 | 3.17 3.19", "N8 | 4.39 -0.89 -0.14 | -0.11 -0.08 0.01 | 0.00 0.00 | -2.40 -2.40"]}, "curves_in_HSE06": {"columns": "x | Q in u½Å | the cell's energy in eV above its own minimum, of C_Si–Mg_Si(0) | of C_Si–Mg_Si(-1). Brackets mark a point that the curve leaves out, as one charge's electrons are changing their state there or before it, and a dash one that wasn't obtained.", "points": ["-0.36 | -1.14 | 2.674 | (5.679)", "-0.29 | -0.92 | 1.457 | (4.461)", "-0.21 | -0.66 | 0.629 | (3.630)", "-0.15 | -0.48 | 0.300 | (3.299)", "0.00 | 0.00 | 0.000 | (2.967)", "0.17 | 0.53 | 0.197 | 2.061", "0.33 | 1.06 | 0.597 | 1.185", "0.50 | 1.59 | 1.037 | 0.583", "0.67 | 2.11 | 1.438 | 0.228", "0.83 | 2.64 | 1.757 | 0.051", "1.00 | 3.17 | 1.992 | 0.000", "1.27 | 4.03 | (2.306) | 0.108", "1.65 | 5.23 | (2.864) | 0.596", "1.99 | 6.30 | (3.661) | 1.448", "2.29 | 7.27 | (4.664) | 2.633"]}, "host_crystal": {"primitive_cell_Å": ["0.0000 0.0000 -2.9061", "3.8027 -6.5865 0.0000", "-7.6055 0.0000 0.0000"], "supercell_matrix": [[0, 2, 1], [0, 1, -1], [-4, -1, 0]], "nearest_image_Å": 13.2, "means_over_directions_in_r²SCAN": {"optical_permittivity": 4.02, "static_permittivity": 7.75, "mean_longitudinal_optical_phonon_meV": 130}, "masses_of_one_band_and_valley_in_HSE06": {"electron": {"density_of_states": 0.71, "harmonic_mean": 0.47}, "hole": {"density_of_states": 1.0, "harmonic_mean": 0.96}}}, "notes_on_the_results": {"notes_with_values_in_HSE06_unless_they_name_another_method": ["At the other charge's structure C_Si–Mg_Si(0) has a lower electronic state than the one whose values are given: by 0.27 eV in HSE06 (net spin 0 μB), 0.56 eV in DD-r²SCAN (net spin 0 μB) and 0.68 eV in HISS (net spin 0 μB).", "When the lowest C_Si–Mg_Si(0) was given an electron, it relaxed to a state 2.47 eV above the lowest C_Si–Mg_Si(-1).", "In HSE06, DD-r²SCAN, HISS and r²SCAN the carrier changes its orbital on the defect between the minima. The curves keep to one orbital, so barriers beyond that change are less sure.", "In HSE06, DD-r²SCAN and HISS an atom moves by over 0.6 Å, so one straight vibration describes the change only roughly.", "In DD-r²SCAN the range of the electron's barrier includes an extension from a point at which two orbitals seem to mix, which tends to be too high."]}, "run_times": ["HSE06 relaxation and search for lower electronic states in our DFT code, 4 runs (168 atoms): 17 to 28 s each on one H100.", "HSE06 in our DFT code: both charges' relaxations, the points of both curves, and the searches for lower electronic states (168 atoms): 159 s on one H100.", "HSE06 relaxation of the perfect supercell, and band edges in the primitive cell, in our DFT code (168 atoms): 27 s on one H200.", "HSE06 electron–phonon couplings with the band edges in our DFT code (168 atoms): 48 s on one H100.", "DD-r²SCAN in our DFT code: both charges' relaxations, the points of both curves, and the searches for lower electronic states (168 atoms): 195 s on one H100.", "DD-r²SCAN relaxation of the perfect supercell, and band edges in the primitive cell, in our DFT code (168 atoms): 17 s on one H200.", "HISS in our DFT code: both charges' relaxations, the points of both curves, and the searches for lower electronic states (168 atoms): 294 s on one H100.", "HISS relaxation of the perfect supercell, and band edges in the primitive cell, in our DFT code (168 atoms): 37 s on one H200.", "r²SCAN in our DFT code: both charges' relaxations, the points of both curves, and the searches for lower electronic states (168 atoms): 690 s on 32 vCPUs (AMD EPYC 9755).", "r²SCAN relaxation of the perfect supercell, and band edges in the primitive cell, in our DFT code (168 atoms): 12 s on 32 vCPUs (AMD EPYC)."]}